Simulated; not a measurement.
{"formula": "Ca2MnWO6", "space_group": "P2_1/c", "property": "altermagnetism and spin splitting", "method": {"name": "r²SCAN+U (U = 1.7 eV on Mn and 3 eV on W)", "program": "dft", "known_error": "Its classing of a given order agreed with a second analysis for all 137 antiferromagnets in our tests, so it is as sure as the calculated order and structure."}, "notes": ["These values belong to the calculated collinear order, which may well not be the real one, and another order would have others.", "In the calculated order, spins are opposed in all of the Mn–Mn pairs at 5.45 Å and in none at 5.53 Å. The real crystal's pattern can be another.", "The values leave out spin–orbit coupling.", "The remaining notes are on the crystal's structure and ground state.", "In our tests on oxides of divalent Mn or Ni, the gap in r²SCAN with a U was mostly too narrow, by up to 1.8 eV.", "r²SCAN+U can choose the wrong magnetic order, or give one to a crystal that really has none."], "caution": "The crystal's structure or ground state is in some doubt; see the notes after the results.", "values": {"is_altermagnet": false, "largest_spin_moment_within_a_sphere_μB": 4.2, "best_other_order_less_best_altermagnet_meV_per_magnetic_atom": -2.1}, "measured": ["Measured: ordered moment 4.91 μB (for Mn, 1.9 K, neutron powder diffraction)."], "structure": {"cell": {"a": 5.446, "b": 5.668, "c": 9.487, "beta": 124.69}, "sites": [["Ca", "4e", 0.2319, 0.0572, 0.7468], ["Mn", "2a", 0, 0, 0], ["W", "2d", 0.5, 0, 0.5], ["O", "4e", 0.1656, 0.1862, 0.4521], ["O", "4e", 0.2611, 0.7186, 0.4415], ["O", "4e", 0.3673, 0.0386, 0.2651]], "relaxed_in": "r²SCAN+U (U = 1.7 eV on Mn and 3 eV on W)", "starting_structure": "a calculated one from the Materials Project"}, "ground_state": {"method": "r²SCAN+U", "program": "dft", "energy_above_hull_meV_per_atom": 0, "magnetic_order": "antiferromagnetic"}, "notes_on_the_results": {"notes": ["It isn't an altermagnet, since a translation takes one spin's atoms to the other's, which makes the two spins' bands the same at every k-point. Of the orders that were searched, the best altermagnet lies 2.1 meV per Mn higher. That compares the best order of each sort on the structure and k-points of the search's rougher runs, and so leaves out what each gains by relaxing.", "The remaining notes are on the crystal's structure and ground state.", "Learned potentials relaxed some other structures of this formula and put them higher, and DFT didn't calculate them, so one may still be lower."]}}